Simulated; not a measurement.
{"formula": "Zr2CoNi3Si4", "space_group": "P-4m2", "property": "relaxed structure and formation energy", "method": {"name": "r²SCAN", "program": "dft", "known_error": "On magnetic metals in our tests, it missed measured formation enthalpies by 0.08 eV per atom and volumes by 2% on average. Its competing phases and elements may have used any of our builds. Put on one zero, their energies agreed within 0.13 meV per atom in nine of ten, but about one magnetic run in fifty ended in another state."}, "notes": ["A learned potential took the relaxation's first steps, and DFT finished it. No distortion of lower symmetry was looked for, except any that an order of spins or orbitals brings, so the crystal may be unstable against one.", "The hull is built from a list of measured and predicted phases of these elements, in the same method. Most of those were relaxed by a learned potential and then loosely by DFT, which in a few left the potential's cell as it was.", "In our tests the cohesive energies of 22 transition metals missed by 0.4 eV per atom on average, and a compound carries its elements' errors in proportion.", "The states at the Fermi level are averaged over about 0.1 eV.", "A label such as Ni1 counts that element's sites, in the structure's order.", "Our list of phases has no other structure of this formula, so none was compared.", "r²SCAN puts the magnetic metals Cr, Fe and Co too low in energy beside many of their compounds, so one that has been made can seem unstable, most of all where that element is among its competing phases. In our tests, the formation energies of CoSb, Co₂P, Zr₂Co, HfCo₂, FeGe, FeSi and Cr₃Si lay about 0.1 to 0.2 eV per atom above measured ones, but those of Pt's alloys with Cr or Fe (CrPt₃, FePt, FePt₃ and Fe₃Pt) lay about as far below.", "r²SCAN can give a metal moments that are too large, or that the real one lacks, and can choose the wrong order."], "structure": {"cell": {"a": 3.812, "c": 9.282}, "sites": [["Zr", "2g", 0, 0.5, 0.2499], ["Co", "1a", 0, 0, 0], ["Ni", "1b", 0.5, 0.5, 0], ["Ni", "2g", 0, 0.5, 0.6269], ["Si", "1c", 0.5, 0.5, 0.5], ["Si", "1d", 0, 0, 0.5], ["Si", "2g", 0, 0.5, 0.8666]], "relaxed_in": "r²SCAN", "before_relaxation": {"source": "a calculated one from the Alexandria database", "space_group": "P-4m2", "cell": {"a": 3.781, "c": 9.612}, "sites": [["Zr", "2g", 0, 0.5, 0.2451], ["Co", "1a", 0, 0, 0], ["Ni", "1b", 0.5, 0.5, 0], ["Ni", "2g", 0, 0.5, 0.6324], ["Si", "1c", 0.5, 0.5, 0.5], ["Si", "1d", 0, 0, 0.5], ["Si", "2g", 0, 0.5, 0.8653]]}}, "values": {"formation_energy_eV_per_atom": -0.813, "energy_above_hull_meV_per_atom": 6, "cohesive_energy_eV_per_atom": 5.69, "band_gap_eV": 0.0, "states_at_fermi_level_per_eV_per_atom": 0.3, "unenhanced_sommerfeld_coefficient_mJ_per_K2_per_mol_of_atoms": 0.7, "density_g_per_cm3": 6.52, "volume_Å3_per_atom": 13.49, "magnetic_order": "antiferromagnetic", "kind_of_order_is_decided_in_this_method": true, "net_moment_μB_per_formula_unit": 0.0, "dimensions_of_bonding": 3, "is_polar": false, "nearest_neighbours_Å": {"Ni–Si": 2.22, "Co–Si": 2.27, "Zr–Si": 2.9}, "neighbours": {"Zr": "8 Si (4 at 2.90 and 4 at 3.00 Å), 6 Ni (4 at 2.93 and 2 at 3.00 Å) and 2 Co at 3.00 Å", "Co": "4 Si at 2.27 Å, 4 Ni at 2.70 Å and 4 Zr at 3.00 Å [distorted cuboctahedron]", "Ni1": "4 Si at 2.27 Å, 4 Co at 2.70 Å and 4 Zr at 3.00 Å [distorted cuboctahedron]", "Ni2": "5 Si (1 at 2.22 and 4 at 2.24 Å) and 4 Zr at 2.93 Å", "Si1 and Si2": "4 Ni at 2.24 Å, 4 Si at 2.70 Å and 4 Zr at 3.00 Å [distorted cuboctahedron]", "Si3": "3 Ni (1 at 2.22 and 2 at 2.27 Å), 2 Co at 2.27 Å and 4 Zr at 2.90 Å"}, "shortest_distances_of_other_pairs_Å": {"Ni–Ni": 3.58, "Zr–Zr": 3.81, "Co–Co": 3.81}, "lowest_mixture_of_other_formulas": [{"formula": "ZrNi2Si2", "space_group": "I4/mmm", "share_of_atoms": 0.75, "formation_energy_eV_per_atom": -0.844, "structure_is_from": "the Materials Project"}, {"formula": "ZrCo2Si2", "space_group": "I4/mmm", "share_of_atoms": 0.25, "formation_energy_eV_per_atom": -0.744, "structure_is_from": "the Materials Project"}], "energy_above_that_mixture_meV_per_atom": 6}, "notes_on_the_results": {"notes": ["The formation energy is relative to ω-Zr (lower in r²SCAN than its usual form), ferromagnetic fcc Co (lower in r²SCAN than its usual form), ferromagnetic fcc Ni and diamond Si.", "Its electrons could fill whole bands, but these overlap the next by at least 0.86 eV."]}, "run_times": {"relaxation_and_ground_state": ["The learned potential PET-OMat, first guess at the structure, which DFT may not use (10 atoms): 11 s on 4 vCPUs (AMD EPYC).", "r²SCAN single point, 6 runs (10 atoms): from 11 s (300 k-points, light settings) to 49 s (648 k-points, spin-polarised) on 4 vCPUs (AMD EPYC), summing to 2.4 min.", "r²SCAN single point, 8 runs (spin-polarised): from 15 s (20 atoms, 150 k-points, light settings) to 39 s (20 atoms, 400 k-points) on 16 vCPUs (AMD EPYC), summing to 3.2 min.", "r²SCAN relaxation, 2 runs (spin-polarised): 20 s (10 atoms, 294 k-points, 7 steps) and 20 s (20 atoms, 147 k-points, 4 steps) on 16 vCPUs (AMD EPYC).", "r²SCAN single point with band energies (20 atoms, 400 k-points, bands at 87 k-points, spin-polarised): 61 s on 16 vCPUs (AMD EPYC).", "Together these used 88 vCPU-minutes."]}}